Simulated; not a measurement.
{"formula": "Ba2Mg12Al5", "space_group": "R-3m", "property": "pair of antisites", "of": {"defect": "Al and Mg on each other's sites", "charge": 0}, "method": {"name": "r²SCAN supercell, relaxed in a fixed cell", "program": "dft", "known_error": "It wasn't checked against measurement; in our tests larger cells changed it by up to 0.52 eV, and may change it by more where the two atoms aren't neighbours or leave their sites."}, "notes": ["Two nearby atoms of unlike elements, from among Al, Ba and Mg, were exchanged in a supercell of 57 atoms that repeats every 10.3 Å, and all atoms were relaxed in the fixed cell.", "An element's sites are numbered in the order in which the structure lists them."], "values": {"energy_to_exchange_two_nearby_atoms_eV": -0.21}, "structure": {"cell": {"a": 10.287, "c": 14.918}, "sites": [["Ba", "6c", 0, 0, 0.327], ["Mg", "18f", 0.2904, 0, 0], ["Mg", "18h", 0.1634, 0.8366, 0.1788], ["Al", "6c", 0, 0, 0.0911], ["Al", "9d", 0.5, 0, 0.5]], "relaxed_in": "r²SCAN", "starting_structure": "a calculated one from the Alexandria database"}, "ground_state": {"method": "r²SCAN", "program": "dft", "energy_above_hull_meV_per_atom": 35, "magnetic_order": "none"}, "notes_on_the_results": {"notes": ["The cheapest pair that stays exchanged is Al1–Mg2 (3.19 Å), whose exchange takes −0.21 eV. Since that is below zero, the crystal is lower with some atoms exchanged than in this order.", "The mean distance to the atoms that were nearest to each site goes from 2.72 to 2.83 Å with Mg on Al1's site (1 Al) and from 3.07 to 3.02 Å with Al on Mg2's site (7 Mg and 2 Al, which end at 2.91 to 3.15 Å).", "A learned potential (PET-OMat) gave DFT its first guesses, and found no other low minimum by pushing the atoms around this pair, leaving aside any in which it goes back. Also relaxed: Al1–Mg1 (3.28 Å), 0.01 eV higher; Al2–Mg1 (2.93 Å), 0.31 eV higher; Al2–Mg2 (2.95 Å), 0.37 eV higher; Al1–Ba (6.24 Å), 2.24 eV higher; Al1–Ba (3.52 Å), 2.25 eV higher; Al2–Ba (5.75 Å), 2.39 eV higher. Part of that comparison is only on the relaxation's coarser k-points. Al2–Ba (3.81 Å) doesn't count, since on relaxing one of the two atoms goes back to its own site. Further pairs were relaxed only with that potential, which puts Ba–Mg2 (3.66 Å), Ba–Mg1 (3.67 Å), Ba–Mg2 (3.86 Å) and 3 more higher, though it can misrank them."]}, "run_times": {"this_property": ["The learned potential PET-OMat, relaxations of a supercell with an antisite pair, 2 runs (57 atoms): 52 s (10 defect positions) and 78 s (4 defect positions) on 16 vCPUs.", "r²SCAN relaxation in a fixed cell, 10 runs (57 atoms, 18 k-points): from 25 s (4 steps) to 2.2 min (19 steps) on 16 vCPUs, summing to 8.1 min.", "r²SCAN single point, 4 runs: from 9 s (19 atoms, 432 k-points) to 2.8 min (57 atoms, 144 k-points) on 16 vCPUs (AMD EPYC), summing to 5.2 min.", "r²SCAN single point (19 atoms, 54 k-points): 11 s on 4 vCPUs (AMD EPYC).", "Together these used 4.1 vCPU-hours.", "Its runs, timed or not, include those on the perfect crystal."]}}